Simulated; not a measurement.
{"formula": "MgPSeS2", "space_group": "C2/m", "property": "lattice thermal conductivity", "of": {"temperature_K": 300}, "method": {"name": "the phonons' Boltzmann equation with three-phonon, four-phonon and isotope scattering, and wave-like tunnelling between branches, on forces from r²SCAN+rVV10", "program": "The DFT code, phono3py 4.13 and FourPhonon 1.3, with our own scripts for the force constants", "known_error": "In our test of r²SCAN+rVV10 near 300 K on 14 crystals of layers or chains, and none of molecules, it was typically a factor of 1.4 from the measured value, and mostly too high."}, "notes": ["Se and S are ordered here on sites with like surroundings, over which a real sample may mix them at random. The conductivity is the ordered model's. Scattering by disorder is left out, so the disordered alloy's may be several times lower, above all where it mixes unlike masses.", "The conductivity is a mean over directions, for the perfect lattice as it is at 0 K, whether or not that survives to this temperature.", "The force constants were fitted to the forces in 142 randomly displaced supercells, with Born charges found by perturbation theory with r²SCAN.", "Across weak bonds the value is the least sure: in three layered crystals, other random supercells moved it by 11 to 24%, and the ratio of the best direction to the worst by up to 37%.", "The strongest bonds set the cubic forces' share, which says little of a loosely held atom.", "The carriers' medians are weighted by the heat that each mode carries, and that of the free path needn't be the product of the other two. These medians follow whichever modes still carry the heat, so more scattering can raise them.", "The carriers' speed along a direction is only its part that way, and the figures that name no direction are of the mean.", "Branches are counted from the lowest at each wavevector.", "The phonons' mesh has 990 wavevectors, and a listed mode's share of the heat is that of all its equivalent wavevectors together. The modes nearest Γ also stand for the longer waves that the mesh misses, so their shares, and those of the lowest frequencies, depend on the mesh.", "Tunnelling between branches is in the conductivity, and is left out of the shares of the heat and of the medians.", "Wavevectors q are in the reciprocal axes of the conventional cell.", "The remaining notes are on the crystal's structure and ground state.", "The gap in r²SCAN+rVV10 is typically 20 to 30% too narrow, by our tests."], "values": {"conductivity_W_per_m_K": 6.0, "conductivity_by_axis_W_per_m_K": {"a": 8.4, "b": 7.9, "c": 2.3}, "principal_conductivities_W_per_m_K": [1.6, 7.9, 8.4], "isotopically_pure_conductivity_W_per_m_K": 6.1, "conductivity_in_100_nm_grains_W_per_m_K": 3.5, "conductivity_by_axis_within_one_100_nm_grain_W_per_m_K": {"a": 4.9, "b": 4.8, "c": 1.2}, "frequency_below_which_heat_is_carried_in_100_nm_grains_cm-1": {"50%": 58, "90%": 132}, "percent_of_heat_by_the_lowest_three_branches_in_100_nm_grains": 78, "lattice_thermal_diffusivity_mm2_per_s": 3.7, "isochoric_heat_capacity_MJ_per_m3_K": 1.61, "heat_carriers": {"median_free_path_nm": 65, "median_speed_km_per_s": 3.1, "median_lifetime_ps": 19, "percent_of_heat_capacity_that_carries_half_the_heat": 1.1}, "heat_carriers_along_the_best_direction": {"median_speed_km_per_s": 2.7, "median_lifetime_ps": 17, "percent_of_heat_capacity_that_carries_half_the_heat": 0.62}, "heat_carriers_along_the_worst_direction": {"median_speed_km_per_s": 1.8, "median_lifetime_ps": 34, "percent_of_heat_capacity_that_carries_half_the_heat": 0.15}, "frequency_below_which_heat_is_carried_cm-1": {"50%": 47, "90%": 91}, "percent_of_heat_by_frequency_cm-1": {"0 to 20": 8, "20 to 40": 28, "40 to 60": 30, "60 to 80": 19, "80 to 100": 8, "100 to 120": 1, "120 to 140": 1, "140 to 160": 1, "over 160": 4}, "percent_of_heat_by_branch": {"1": 26, "2": 29, "3": 31, "4": 7, "5": 1, "6": 0, "7 to 30": 6}, "modes_that_carry_the_most_heat": [{"branch": 3, "at": "q = (0, 1/5, 1/9)", "equivalent_wavevectors": 4, "frequency_cm-1": 39, "speed_km_per_s": 5.6, "lifetime_ps": 33, "percent_of_heat": 2.2}, {"branch": 3, "at": "q = (1/11, 0, 0)", "equivalent_wavevectors": 2, "frequency_cm-1": 29, "speed_km_per_s": 5.8, "lifetime_ps": 59, "percent_of_heat": 2.0}, {"branch": 3, "at": "q = (1/11, 0, −1/9)", "equivalent_wavevectors": 2, "frequency_cm-1": 30, "speed_km_per_s": 5.6, "lifetime_ps": 47, "percent_of_heat": 1.7}, {"branch": 3, "at": "q = (1/11, 1/5, 0)", "equivalent_wavevectors": 4, "frequency_cm-1": 46, "speed_km_per_s": 5.4, "lifetime_ps": 26, "percent_of_heat": 1.7}, {"branch": 3, "at": "q = (1/11, 1/5, −1/9)", "equivalent_wavevectors": 4, "frequency_cm-1": 46, "speed_km_per_s": 5.3, "lifetime_ps": 27, "percent_of_heat": 1.6}, {"branch": 3, "at": "q = (0, 1/5, 0)", "equivalent_wavevectors": 2, "frequency_cm-1": 38, "speed_km_per_s": 5.8, "lifetime_ps": 33, "percent_of_heat": 1.6}, {"branch": 1, "at": "q = (1/11, 0, −1/9)", "equivalent_wavevectors": 2, "frequency_cm-1": 16, "speed_km_per_s": 2.7, "lifetime_ps": 140, "percent_of_heat": 1.1}, {"branch": 3, "at": "q = (1/11, 0, 1/9)", "equivalent_wavevectors": 2, "frequency_cm-1": 31, "speed_km_per_s": 5.3, "lifetime_ps": 46, "percent_of_heat": 1.1}], "heat_capacity_weighted_anharmonic_linewidth_percent_of_frequency": 1.4, "cubic_forces_at_classical_thermal_displacements_percent_of_harmonic": 16, "four_phonon_percent_of_heat_carrying_phonons_scattering": 6, "tunnelling_percent_of_conductivity": 2}, "structure": {"cell": {"a": 6.222, "b": 10.607, "c": 6.987, "beta": 106.26}, "sites": [["Mg", "4g", 0, 0.1696, 0], ["P", "4i", 0.4397, 0, 0.836], ["Se", "4i", 0.2545, 0, 0.2606], ["S", "8j", 0.2409, 0.3385, 0.239]], "relaxed_in": "r²SCAN+rVV10", "starting_structure": "a calculated one from the Open Quantum Materials Database"}, "ground_state": {"method": "r²SCAN+rVV10", "program": "dft", "energy_above_hull_meV_per_atom": 5, "magnetic_order": "none"}, "notes_on_the_results": {"notes": ["The direction of the lowest principal value lies 2° from the normal to a and b.", "The conductivity would be 7% higher without four-phonon scattering, and 3% lower in the relaxation-time approximation.", "Our own correction for the longest sound waves, which phono3py's mesh samples poorly, gives 10% of the conductivity.", "The grains' walls are taken to scatter every phonon. The conductivity in grains includes 0.12 W/(m K) of tunnelling, which was calculated again with the walls' scattering added to the modes' widths. The values by axis within one grain include tunnelling.", "By the fitted force constants, the lowest optical mode at Γ is 72 cm⁻¹, with 58% of its kinetic energy on Se, 21% on S and 20% on Mg; and the lowest mode of the waves that double the cell, at q = (0, 0, 1/2), is 23 cm⁻¹, moving the atoms mostly along b, with 41% of its kinetic energy on Se, 31% on S, 16% on P and 13% on Mg. Under 40 cm⁻¹ the fit can be off by tens of cm⁻¹, and can hide a weak instability. A mode can be low because its atoms are heavy, so these shares needn't show which atom is held most loosely.", "A separate calculation of its harmonic spectrum, by frozen waves, found no imaginary mode at its own wavevectors."]}, "run_times": {"this_property": ["Drawing of randomly displaced supercells: 1 s on 4 vCPUs (Intel Xeon).", "r²SCAN+rVV10 single point, 136 runs: from 7 s (30 atoms, 12 k-points) to 29 s (50 atoms, 9 k-points) on 16 vCPUs, summing to 26 min.", "r²SCAN+rVV10 single point, 10 runs (30 atoms): from 10 s (2×2×2 k-mesh) to 21 s (9 k-points) on 4 vCPUs (AMD EPYC), summing to 2.8 min.", "r²SCAN DFPT permittivity and Born charges with their ground state (10 atoms, 84 k-points, further k-points of its own for the field's response): 22 s on 16 vCPUs (AMD EPYC).", "phono3py and FourPhonon, phonon Boltzmann transport with three-phonon scattering and randomly sampled four-phonon processes, after a fit of force constants to given forces (10 atoms, 990 three-phonon q-points): 6.6 min on 16 vCPUs (Intel Xeon).", "Together these used 9.0 vCPU-hours."]}}